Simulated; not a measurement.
{"formula": "La3Mg5", "space_group": "Cmmm", "property": "orbital make-up of the electronic states", "method": {"name": "r²SCAN, with Löwdin's projections of the states", "program": "our DFT code", "known_error": "In our tests on 61 crystals, our DFT code and VASP agreed within 0.05 eV on a centre and 1 point on a share nine times in ten, but another choice of orbitals often changes a share by 10 to 60% of itself, and typically moves a centre by 0.1 eV, or by 0.3 for an early metal's d and 0.7 for a metal's p."}, "notes": ["Our DFT code projects the states on free atoms' orbitals, made orthogonal by Löwdin's method, and our own script averages over energy, so counts and shares are approximate.", "A shell's centre is the mean energy of the middle 80% of its filled states, over all its element's atoms, and its marks are the means around their 10% and 90% points. Its count includes its share of the bonds, so a formally empty shell has one too.", "Energies are from the Fermi level, and states are counted down to −12 eV, or −17 for La 5d. A shell may have gaps between its marks, so its centre is a mean and needn't be a level. Weight in a distant band can pull a mark far out, and the centre too.", "Densities of states are of both spins, and are converged to about 5%, except beside narrow peaks and in dips. Those at the Fermi level are averaged over about 0.1 eV, so beside a steep edge they take in its tail.", "The rest of the states lies in shells that aren't named, such as most elements' outer s, or in no orbital, as between the atoms. Most metals' empty p shells aren't projected on, so their neighbours' counts and shares take in part of that weight.", "The d shell of La is wide enough to take in part of the neighbours' states, so its weight in the filled states and at the Fermi level can be too high.", "The f shell of La is empty in the free atom, so its count is mixed in from other states, and its weight in the filled states and at the Fermi level depends much on the projection."], "values": {"filled_shells": {"La 5d": {"electrons_per_atom": 3.0, "centre_eV": -1.11, "lower_mark_eV": -2.7, "upper_mark_eV": -0.2}, "La 4f": {"electrons_per_atom": 0.1, "centre_eV": -0.64, "lower_mark_eV": -1.8, "upper_mark_eV": -0.1}}, "states_at_the_fermi_level_per_eV_per_atom": 0.81, "mean_states_per_eV_per_atom_in_ranges_from_the_fermi_level": {"−1.5 to 0 eV": 0.78, "−0.3 to 0 eV": 0.8, "0 to 0.3 eV": 0.88, "0 to 1.5 eV": 0.79}, "shares_at_the_fermi_level_percent": {"La 5d": 68, "La 4f": 5, "the rest": 27}, "states_at_the_fermi_level_per_eV_per_atom_of_its_element": {"La 5d": 1.47, "La 4f": 0.12}}, "structure": {"cell": {"a": 7.998, "b": 11.059, "c": 5.371}, "sites": [["La", "2a", 0, 0, 0], ["La", "4j", 0, 0.2646, 0.5], ["Mg", "2b", 0.5, 0, 0], ["Mg", "4e", 0.25, 0.25, 0], ["Mg", "4h", 0.2585, 0, 0.5]], "relaxed_in": "r²SCAN", "starting_structure": "a calculated one from the Alexandria database"}, "ground_state": {"method": "r²SCAN", "program": "our DFT code", "energy_above_hull_meV_per_atom": 66, "magnetic_order": "none"}, "notes_on_the_results": {"notes": ["Within 1.5 eV of the Fermi level the density of states, per eV and atom and averaged over about 0.1 eV, is highest (1.41) at the upper end of that range. Within 1.5 eV of the Fermi level it is lowest (0.31) at −1.40 eV."]}, "run_times": {"this_property": ["Our DFT code, r²SCAN single point with density of states (8 atoms, 252 k-points, 1,200-point k-mesh for the density of states): 21 s on 16 vCPUs (AMD EPYC)."]}}